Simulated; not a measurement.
{"formula": "Ag5CuF8", "space_group": "I-4", "property": "piezoelectric response", "method": {"name": "r²SCAN, from the Berry phases and stresses of strained cells, the Born charges and the vibrations at Γ, at 0 K, with those charges from Berry phases, and with the electronic permittivity in HSE06, in its magnetic order", "program": "dft", "known_error": "In our tests of r²SCAN on three crystals like wurtzite, d₃₃ was 2 to 20% from the measured one, and a soft crystal's coefficients, or those whose electrons' and atoms' parts largely cancel, can be much further off; none of those tests was on a magnet."}, "notes": ["Perturbation theory here doesn't take r²SCAN with spin, so the electronic permittivity, on which k² and g rest in part, is HSE06's. In our tests HSE06's electronic permittivity was 5% below the measured one in MnO, and 7 to 25% below PBEsol+U's in four oxides.", "The coefficients are the independent ones of one domain, in Voigt's notation, with x along a and y in the plane of a and b. e is for a held strain, and d for a free crystal. Both change sign in the inverted crystal.", "The remaining notes are on the crystal's structure and ground state.", "r²SCAN can choose the wrong magnetic order, or give one to a crystal that really has none."], "caution": "Some of these results are doubtful; see the notes after them.", "structure": {"cell": {"a": 6.758, "c": 8.011}, "sites": [["Ag", "2a", 0, 0, 0], ["Ag", "8g", 0.0813, 0.2405, 0.6203], ["Cu", "2c", 0, 0.5, 0.25], ["F", "8g", 0.0495, 0.2252, 0.283], ["F", "8g", 0.0668, 0.3061, 0.9489]], "relaxed_in": "r²SCAN", "starting_structure": "a calculated one from the Alexandria database"}, "values": {"largest_longitudinal_e_C_per_m2": 0.2, "largest_longitudinal_d_pC_per_N": 5.8, "largest_shear_d_pC_per_N": 21.1, "size_of_hydrostatic_d_pC_per_N": 0.0, "largest_longitudinal_g_mV_m_per_N": 46.2, "largest_thickness_coupling_k2_percent": 0.4, "largest_shear_thickness_coupling_k2_percent": 2.2, "largest_clamped_film_e31f_C_per_m2": 0.53, "largest_harvesting_figure_GPa": 1.2, "e_C_per_m2": {"e14": -0.01, "e15": -0.03, "e31": -0.46, "e36": 0.06}, "d_pC_per_N": {"d14": -1.9, "d15": -4.2, "d31": -10.5, "d36": -1.2}, "elastic_constants_GPa": {"C11": 108, "C12": 63.7, "C13": 50.8, "C33": 69.2, "C44": 6.1, "C66": 30.0, "C16": -4.6}}, "ground_state": {"method": "r²SCAN", "program": "dft", "energy_above_hull_meV_per_atom": 23, "magnetic_order": "ferromagnetic", "kind_of_order_is_decided_in_this_method": false}, "notes_on_the_results": {"notes": ["Those differ slightly, which adds to the error of any difference between the runs, and can by itself fail a check.", "The longitudinal e is largest in size along (x, y, z) = (0.03, 0.82, 0.58), at +0.20 C/m². Of that, +0.04 comes from the electrons with the atoms held, and +0.16 from the atoms' shifts, to which the vibration at 45 cm⁻¹ (84% Ag and 12% F, by kinetic energy) gives +0.11.", "A plate's most nearly longitudinal thickness vibration has a coupling k² of up to 0.4%, with the plate's normal along (x, y, z) = (0.82, 0.00, 0.57). Along it, the static permittivity with the cell held is 15.7, and the stiffness against stretching is 84 GPa. A shear thickness vibration's k² is up to 2.2%, with the normal along (x, y, z) = (0.47, 0.47, 0.75). Its motion is along (x, y, z) = (0.80, −0.58, −0.15), with an e of 0.23 C/m² in size and a stiffness at zero field of 12.7 GPa. The static permittivity along that normal is 20.9.", "In a film that its substrate holds in the plane, the transverse coefficient e₃₁,f, which is the charge on its faces for a stretch in the plane, is up to 0.53 C/m² in size, with the film's normal along (x, y, z) = (0.02, 0.40, 0.92). With that normal, e₃₁,f is −0.53 C/m² for a stretch along (x, y, z) = (1.00, −0.05, 0.00), against +0.13 for one across that. Of the −0.53, −0.03 comes from the electrons with the atoms held, and −0.50 from the atoms' shifts, to which the vibration at 45 cm⁻¹ (84% Ag and 12% F, by kinetic energy) gives −0.32. The harvesting figure e₃₁,f²/ε is up to 1.2 GPa, with the normal along (x, y, z) = (0.04, 0.58, 0.82), where e₃₁,f is 0.50 C/m² in size and the film's relative permittivity is 23.3.", "In size, the largest longitudinal d is 5.8 pC/N, along (x, y, z) = (−0.07, 0.81, 0.58). The largest voltage coefficient g of a plate with electrodes on its faces, which is d over the free crystal's permittivity, both along its normal, is 46.2 mV m/N, along (x, y, z) = (−0.08, 0.91, 0.41). The largest shear coefficient of any cut is 21.1 pC/N in size, with the field along c, and the shear in the plane normal to the field. The crystal isn't polar, so an equal pressure on all sides gives no polarisation.", "For comparison, the crystal was relaxed again and calculated wholly in PBEsol, with a U of 5 eV on Ag and 7 eV on Cu. Its volume there is 0.2% smaller. Its gap on the k-mesh is then 1.07 eV. That gives a largest longitudinal e of 0.24 C/m² and d of 14.2 pC/N. That relaxation, and any run in PBEsol with phonons or Berry phases, count in this record's times, but not in its values.", "The remaining notes are on the crystal's structure and ground state.", "The magnetic order is undecided, since the lowest states are too close to rank with confidence.", "The gap depends on the order: in r²SCAN and on the same k-points, another state, with opposed spins and no net moment, has a gap that is 0.12 eV wider.", "Without a U, the gap in r²SCAN of a compound with moments on an open d shell can be several times too narrow."]}, "run_times": {"this_property": ["r²SCAN finite-difference Γ-point phonons with their ground state (14 atoms, 192 k-points, spin-polarised): 13 min on 16 vCPUs (Intel Xeon).", "r²SCAN single point with Berry-phase polarisation, 28 runs (14 atoms, spin-polarised): from 10 s (6×6×6 k-mesh) to 89 s (8×8×8 k-mesh) on 16 vCPUs, summing to 21 min.", "HSE06 single point (14 atoms, 4×4×4 k-mesh, spin-polarised): 1.8 min on 16 vCPUs (Intel Xeon).", "HSE06 DFPT permittivity and Born charges with their ground state (14 atoms, 4×4×4 k-mesh, further k-points of its own for the field's response, spin-polarised): 8.1 min on 32 vCPUs (Intel Xeon).", "r²SCAN finite-difference Γ-point phonons with their ground state (14 atoms, 10×10×10 k-mesh, spin-polarised): 42 min on 16 vCPUs (AMD EPYC).", "PBEsol+U single point, 5 runs (14 atoms, spin-polarised): from 6 s (3×3×3 k-mesh, light settings) to 28 s (192 k-points) on 4 vCPUs (AMD EPYC), summing to 72 s.", "PBEsol+U search for the lowest filling of the orbitals, 2 runs (14 atoms, 16 k-points, spin-polarised, light settings): 6 to 15 s each on 4 vCPUs (AMD EPYC).", "PBEsol+U relaxation (14 atoms, 108 k-points, spin-polarised, 8 steps): 11 s on 16 vCPUs (AMD EPYC).", "PBEsol+U single point with band energies (14 atoms, 192 k-points, bands at 55 k-points, spin-polarised): 19 s on 16 vCPUs (AMD EPYC).", "PBEsol+U single point with band energies, 2 runs (14 atoms, 192 k-points, spin-polarised): 26 s (bands at 15 k-points) and 30 s (bands at 21 k-points) on 4 vCPUs (AMD EPYC).", "PBEsol+U DFPT Γ-point phonons, permittivity and Born charges with their ground state (14 atoms, 5×5×5 k-mesh, further k-points of its own for the field's response, spin-polarised): 76 s on 16 vCPUs (AMD EPYC).", "PBEsol+U single point with Berry-phase polarisation (14 atoms, 6×6×6 k-mesh, spin-polarised): 72 s on 4 vCPUs (Intel Xeon).", "PBEsol+U single point with Berry-phase polarisation, 4 runs (14 atoms, 6×6×6 k-mesh, spin-polarised): 13 to 43 s each on 16 vCPUs, summing to 97 s.", "Together these used 26 vCPU-hours."]}}